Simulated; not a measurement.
{"formula": "Na3SbS4", "space_group": "P-42_1c", "property": "the optical frequencies, with the atoms that move in each", "method": {"name": "lattice dynamics at Γ, starting from the crystal as relaxed in revPBE+D3", "program": "our DFT code", "run_in": "revPBE+D3", "as_run": ["Our DFT code calculated the vibrations at Γ by perturbation theory in revPBE+D3, for the relaxed crystal."], "in_general": "The harmonic frequencies at the zone centre of the primitive cell are calculated in the ground state's own method and magnetic order, for a metal or an insulator. They leave out the longitudinal shift, anharmonicity and the rest of the zone, so they can't show that a crystal is stable. Against 15 or more crystals' measurements, r²SCAN's and HSE06's highest frequency was typically 2 or 3% off, more if soft. Our DFT code gives the force constants, or VASP the forces on displaced atoms, from which our own scripts take them. The scripts impose the crystal's symmetry and the acoustic sum rule, and find the modes."}, "notes": ["Our DFT code calculated the vibrations at Γ by perturbation theory in revPBE+D3, for the relaxed crystal."], "structure": {"cell": {"a": 6.985, "c": 7.042}, "sites": [["Na", "2a", 0, 0, 0], ["Na", "4d", 0, 0.5, 0.0392], ["Sb", "2b", 0, 0, 0.5], ["S", "8e", 0.1829, 0.2071, 0.308]], "relaxed_in": "revPBE+D3", "starting_structure": "a measured one from the Crystallography Open Database"}, "values": {"lowest_optical_vibration_at_Γ_in_cm⁻¹": 27, "highest_vibration_at_Γ_without_the_longitudinal_shift_in_cm⁻¹": 385}, "notes_on_the_results": {"notes": ["Optical vibrations at Γ in cm⁻¹, each with the element that has the largest share of its kinetic energy: 27 (×2, 62% Na), 47 (67% Na), 82 (×2, 59% Na), 87 (61% Sb), 88 (×2, 47% Sb), 89 (80% Na), 117 (×2, 54% S), 117 (52% S), 137 (×2, 59% S), 141 (69% Na), 142 (×2, 70% Na), 143 (69% S), 158 (42% S), 160 (×2, 42% S), 169 (98% S), 175 (×2, 57% Na), 177 (65% S), 177 (97% S), 190 (80% S), 192 (83% S), 193 (89% Na), 200 (×2, 87% Na), 202 (73% S), 205 (54% S), 211 (×2, 65% S), 214 (×2, 54% Na), 350 (100% S), 356 (100% S), 375 (79% S), 376 (×2, 78% S), 385 (72% S), 385 (×2, 72% S). In a polar crystal these are the transverse frequencies.", "Each element's frequency in cm⁻¹, if one of its atoms moved in every primitive cell, all in step, with the other atoms held, as a root mean square over sites and directions: Na 152, Sb 205 and S 236. The root mean square of all the frequencies at Γ, with the three acoustic ones as zero, is 204 cm⁻¹."]}, "run_times": {"this_calculation": ["Our DFT code, revPBE+D3 DFPT Γ-point phonons with their ground state (16 atoms, 48 k-points): 32 s on 16 vCPUs (AMD EPYC)."]}}